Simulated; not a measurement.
{"formula": "Tb2Co3Ga9", "space_group": "Cmcm", "property": "Bader charges", "method": {"name": "r²SCAN, with Bader's analysis of the density", "program": "our DFT code", "known_error": "In our tests on ten compounds of lanthanides with 4f in the core, our DFT code's charge on the lanthanide was 0.03 to 0.08 e higher than VASP's, and no other element's differed by more."}, "notes": ["Sites are numbered by element in the order of the structure's list, and are given only where an element's atoms differ by 0.05 e or more.", "A Bader charge is not an oxidation state: in a salt it's usually smaller, and in an alloy it also counts how the atoms share the space.", "Our own script averages the atoms' charges, and gives any maximum of the density on a bond between two like atoms of a non-metal or metalloid to those atoms.", "Electrons between the atoms, as in an electride, count as an atom's unless the density has a maximum there.", "The remaining notes are on the crystal's structure and ground state.", "Tb is calculated as trivalent, with its 4f electrons held in the core, so their moment and levels are left out. Its PAW file is pslibrary's, regenerated with an added f projector that was set by agreement with VASP."], "values": {"mean_charges_e": {"Tb": 1.45, "Co": -0.55, "Ga": -0.14}, "charges_of_unlike_sites_e": {"Ga1": -0.19, "Ga2": -0.05, "Ga3": -0.17, "Ga4": -0.16}, "mean_basin_volumes_Å3": {"Tb": 16.3, "Co": 14.2, "Ga": 15.6}}, "structure": {"cell": {"a": 12.602, "b": 7.303, "c": 9.378}, "sites": [["Tb", "8g", 0.1648, 0.1674, 0.25], ["Co", "4a", 0, 0, 0], ["Co", "8e", 0.3291, 0, 0], ["Ga", "4c", 0, 0.877, 0.25], ["Ga", "8f", 0, 0.3355, 0.0581], ["Ga", "8g", 0.106, 0.5587, 0.25], ["Ga", "16h", 0.166, 0.1679, 0.5699]], "relaxed_in": "r²SCAN", "starting_structure": "a calculated one from the Materials Project"}, "ground_state": {"method": "r²SCAN", "program": "our DFT code", "energy_above_hull_meV_per_atom": 0, "magnetic_order_without_4f_moments": "none"}, "run_times": {"this_property": ["Our DFT code, r²SCAN single point with Bader charges (28 atoms, 240 k-points): 99 s on 16 vCPUs (Intel Xeon)."]}}